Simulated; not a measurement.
{"step": "CH4* → CH3* + H*", "face": "CsCl-type RuSi(110)", "about": "Part of a network of reactions for the thermal atomic layer deposition of RuSi on itself. The slab was cut from the crystal at rev-vdW-DF2's lattice (a = 2.931 Å), and is 6.3 Å thick, with its lowest 50% of atoms held and Ru and Si outermost. In rev-vdW-DF2 it had the lowest surface energy of 8 endings of 5 low-index faces that aren't polar, each in its smallest cell, at chemical potentials midway between those of the film's equilibria with its two neighbouring solids. In rev-vdW-DF2's tests of this slab with Cl, CO and an adatom, a finer k-mesh than the energies' moved an energy of adsorption by up to 0.03 eV (1.5%), a wider cell (where the site was the same) by 0.02 eV (1.1%), and more held layers by 0.04 eV (2.2%), where the percentages are of those energies' mean size. The film is taken to be this form of the crystal, though it may grow in another, or be amorphous.", "method": "Plane-wave PAW DFT in our DFT code. rev-vdW-DF2 made the structures and vibrations, from starts that learned potentials proposed, and r²SCAN+rVV10, optB88-vdW and RPBE are single points on those structures. optB88-vdW is close kin to rev-vdW-DF2, so their agreement shows little, and RPBE has no dispersion, so it binds large fragments too weakly. A star marks what is adsorbed. Each fragment is alone in its cell on a clean face, where a film that grows is crowded and rough. Energies are electronic, with no zero-point energy unless they say so. The slab is Ru32Si32, with its lowest 32 atoms held, in a cell of 0.97 nm² by 22.5 Å, with a dipole correction. Its k-mesh is 2×2 shifted for structures and 3×3 for energies, which are extrapolated from a Gaussian smearing of 0.2 eV. Each energy had a search for lower electronic states. rev-vdW-DF2's also tested for a magnet, and the other methods have spin only where it found one. Wavenumbers are with the slab held still, so by the reduced mass the stretch of a bond to one of its atoms is too low, by up to about half where that atom is much the lighter. Reactants and products are each at their lowest found, and apart, from runs that aren't among those timed here. Free molecules and solids were relaxed in rev-vdW-DF2 too, in cells and meshes of their own, and each method has one cutoff for them and the slab. Atoms count as bonded within 1.22 times the sum of their covalent radii plus 0.1 Å, and hollows of different stacking aren't told apart.", "search": "The learned potential PET-MAD began 18 scans and 40 guesses with the bonds half made, and refined the lowest, which it also tried at 24 other places. Another learned potential climbed from 32 copies of the lowest tops. DFT tried 3 of the lowest paths, and a lower one may exist. Moves between sites and conformers are taken to be faster than the step. One calculator jumped between all these structures, which is the likely cause of any warning on its trajectory's energy.", "known_errors": ["Against 15 barriers of small molecules on Ru, Rh, Ir and NiAl, derived from measurements (three are those of functionals that match molecular beams, one of them RPBE), the mean absolute error was 0.41 eV (46% of the mean size) in rev-vdW-DF2, 0.50 (55%) in r²SCAN+rVV10, 0.35 (39%) in optB88-vdW and 0.16 (18%) in RPBE. On average rev-vdW-DF2 put the 7 from the gas 0.56 eV (77%) too low, the 5 splittings on the surface 0.29 eV (31%) too low and the 3 recombinations 0.28 eV (22%) too high. In rev-vdW-DF2, 29 differences between them of over 0.2 eV (0.87 on average) were 58% off, and 86% had the right sign. So rev-vdW-DF2 missed our pass mark (0.2 eV and 25%, with differences under 50% off and 85% right in sign). RPBE met it. Trends between faces are barely tested. No measured case had a halogen, a precursor or a large ligand, or was on Mo or a silicide.", "A random 162 steps were searched again on PET-MAD alone, about three times as hard and from another seed. In rev-vdW-DF2 its top was over 0.1 eV lower (about 14% of a typical barrier) in 24, and that much higher in 11. Only 10 of the lower ones were converged saddles that lead to the products, and those were at most 0.5 eV lower.", "As a test of the program alone, VASP made r²SCAN+rVV10 single points on the same structures for 1099 steps of smaller fragments without spin. Its barriers differed from our DFT code's by a mean 0.004 eV (0.6% of their mean size), and by at most 0.03."], "outcome": "The top is a saddle that was converged on DFT's forces, with a negative curvature along its mode. DFT relaxations from its two sides gave the structures before and after it. Those could stop at 0.05 eV/Å, so either may be a shelf and no true minimum.", "top_above_the_reactants_eV": {"rev-vdW-DF2": 1.0, "r²SCAN+rVV10": 1.01, "optB88-vdW": 1.11, "RPBE": 1.31, "range": "0.31 eV, 28% of their mean size (0.11 eV without RPBE)"}, "top_above_the_free_molecule_eV": {"rev-vdW-DF2": 0.88, "r²SCAN+rVV10": 0.86, "optB88-vdW": 0.95, "RPBE": 1.39, "range": "0.53 eV, 52% of their mean size (0.09 eV without RPBE)", "signs": "agree"}, "reaction_energy_eV": {"rev-vdW-DF2": 0.52, "r²SCAN+rVV10": 0.54, "optB88-vdW": 0.59, "RPBE": 0.87, "range": "0.35 eV, 56% of their mean size (0.07 eV without RPBE)", "signs": "agree"}, "rates": {"about": "By transition-state theory, at kT/h over the highest in free energy of the top and the two sides, with no tunnelling, diffusion or count of equivalent paths. Where two fragments meet, a constant is per site, and is to be multiplied by both coverages. The adsorbate's atoms vibrate harmonically on a rigid slab, with imaginary modes and those under 50 cm⁻¹ raised to that, which understates the entropy of what is loosely bound.", "°C": [200, 300, 400], "forward": {"rev-vdW-DF2_zero_point_change_to_the_top_eV": -0.1, "rev-vdW-DF2_prefactor_over_the_top_at_300_°C_per_s": "3.9e+10", "log10_rate_constant_per_s": {"rev-vdW-DF2": [1.0, 2.7, 3.8], "r²SCAN+rVV10": [0.9, 2.6, 3.8], "optB88-vdW": [-0.2, 1.7, 3.0], "RPBE": [-2.3, -0.1, 1.5], "range": [3.3, 2.8, 2.3], "range_without_RPBE": [1.2, 1.0, 0.8]}}, "backward": {"rev-vdW-DF2_zero_point_change_to_the_top_eV": 0.0, "rev-vdW-DF2_prefactor_over_the_top_at_300_°C_per_s": "3.8e+12", "log10_rate_constant_per_s": {"rev-vdW-DF2": [7.4, 8.3, 9.0], "r²SCAN+rVV10": [7.5, 8.4, 9.0], "optB88-vdW": [6.9, 7.9, 8.7], "RPBE": [7.8, 8.6, 9.2], "range": [0.9, 0.7, 0.5], "range_without_RPBE": [0.6, 0.5, 0.3]}}, "from_the_gas": {"about": "Of an ideal gas that is trapped at every collision, and then either leaves or takes this step, on 15 sites a nm².", "collisions_per_site_and_s_at_10_Pa": [20000.0, 18000.0, 17000.0], "log10_chance_per_collision": {"rev-vdW-DF2": [-10.4, -8.8, -7.6], "r²SCAN+rVV10": [-10.3, -8.7, -7.5], "optB88-vdW": [-11.2, -9.5, -8.2], "RPBE": [-15.9, -13.3, -11.5], "range": [5.6, 4.6, 4.0], "range_without_RPBE": [0.9, 0.8, 0.7]}}}, "in_rev-vdW-DF2": {"apart": {"CH4*": "no bond to the slab", "CH3*": "C to 1 Ru", "H*": "H to 1 Ru"}, "along_the_path": {"before": {"eV_against_the_top_on_the_structures_mesh": -0.97, "parting_C1–H3_Å": 1.1, "bonded": "no bond to the slab"}, "top": {"eV_against_the_top_on_the_structures_mesh": 0.0, "parting_C1–H3_Å": 1.68, "bonded": "C to 1 Ru; H to 1 Ru"}, "after": {"eV_against_the_top_on_the_structures_mesh": -0.09, "parting_C1–H3_Å": 2.19, "bonded": "C to 1 Ru; H to 1 Ru"}}, "at_the_top": {"bonds_to_the_slab_Å": {"C1–Ru(s)": [2.28], "H3–Ru(s)": [1.63]}, "own_bonds_Å": {"C1–H2": 1.1, "C1–H4": 1.1, "C1–H5": 1.1}, "bader_charge_e": -0.16, "bader_charges_e": {"C1": -0.17, "H2": 0.02, "H3": -0.05, "H4": 0.02, "H5": 0.02}, "work_function_eV": {"clean": 5.14, "with_it": 4.87}, "d_band_centre_of_the_bonded_atoms_when_clean_eV": -1.33, "largest_move_of_a_slab_atom_Å": 0.18, "wavenumbers_cm-1": "666i 88 125 139 235 403 824 847 1190 1408 1423 1943 2952 3037 3055", "structure_Å": "C1 0.00 0.00 2.28; H2 0.81 0.55 2.78; H3 1.18 -0.71 1.32; H4 -0.15 -0.97 2.77; H5 -0.92 0.59 2.36; Ru(s) 0.32 -0.21 0.03"}}, "notes": ["No barrier was sought between the gas and its adsorbed state."], "run_times": ["a search for a fragment's poses with the learned potential PET-MAD (69 atoms): 123 s on 16 vCPUs (AMD EPYC).", "a search for a step's saddles with the learned potential PET-MAD (69 atoms): 903 s on 16 vCPUs (AMD EPYC).", "rev-vdW-DF2 search for a saddle and its ends in our DFT code, with the learned potential PET-MAD choosing the steps, 2 runs (69 atoms): 325 to 389 s each on 16 vCPUs (AMD EPYC).", "rev-vdW-DF2 relaxation of a slab in our DFT code (64 atoms): 22 s on 16 vCPUs (AMD EPYC).", "rev-vdW-DF2 single point on a slab in our DFT code, with a search for lower electronic states, 3 runs (64 to 69 atoms): 13 to 246 s each on 16 vCPUs (AMD EPYC).", "r²SCAN+rVV10 single point on a slab in our DFT code, with a search for lower electronic states, 2 runs (64 to 69 atoms): 57 to 120 s each on 16 vCPUs (AMD EPYC).", "optB88-vdW single point on a slab in our DFT code, with a search for lower electronic states, 2 runs (64 to 69 atoms): 25 to 42 s each on 16 vCPUs (AMD EPYC).", "RPBE single point on a slab in our DFT code, with a search for lower electronic states, 2 runs (64 to 69 atoms): 15 to 33 s each on 16 vCPUs (AMD EPYC).", "searches for saddles and their ends with a learned potential, and not DFT (69 atoms): 16 s on one shared H100.", "rev-vdW-DF2 force constants of an adsorbate by finite differences in our DFT code (69 atoms): 386 s on 16 vCPUs (AMD EPYC)."]}